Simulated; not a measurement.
{"title": "Pb (adatom) + Si (top layer) → Pb (top layer) + Si (adatom), on Si(001)-2×1, strained by +3.0% in its plane, with its path", "sort": "an adatom's exchange into the top layer", "process": "epitaxy on Si from the vapour, or its doping, pretreatment or contamination", "equation": "Pb (adatom) + Si (top layer) → Pb (top layer) + Si (adatom)", "surface": "Si(001)-2×1, strained by +3.0% in its plane: rows of dimers, eight to a cell. It is clean. Before the step it holds one adatom, in the lowest place that was found outside the top layer. The displaced atom ends wherever the lowest path that was found leaves it, which needn't be its own lowest place.", "series": [{"series": "an adatom's exchange into the top layer, as the dopant changes (crystal: Si; face: (001)-2×1; cover: none; strain: strained by +3.0% in its plane)", "what_changes": "the dopant", "here": "Pb"}, {"series": "an adatom's exchange into the top layer, as the strain changes (dopant: Pb; crystal: Si; face: (001)-2×1; cover: none)", "what_changes": "the strain", "here": "strained by +3.0% in its plane"}], "method": {"slab": "The slab has 7 atomic layers, and was built, before its strain, at the bulk's r²SCAN+rVV10 lattice constants. Its lowest two layers are held, as is the underside's ending of H. The top's reconstruction and cover were chosen, and weren't tested against others. For this record DFT relaxed all but the 64 held atoms of the slab's 145 (PbSi₁₁₂H₃₂), in a periodic cell of 15.84 by 15.84 Å at 90° (2.51 nm²) that is 22.5 Å high.", "dft": "Plane-wave PAW DFT in our DFT code, with a cutoff of 510 eV (around which the plane waves fade out), the single k-point (0.25, 0.25), Gaussian smearing of 0.02 eV and a dipole correction. Structures were converged on r²SCAN+rVV10's own forces, to 0.03 eV/Å unless a doubt says otherwise, by our optimiser, in which a learned potential only chooses the next point. Each energy is then a single point with a search for lower electronic states, magnetic ones included. The values in HSE06-D3(BJ), rev-vdW-DF2 and RPBE are such single points on r²SCAN+rVV10's structures, and not those methods' own minima or saddles. RPBE has no dispersion term, so can put a state that dispersion binds, as it does a large adsorbed molecule, far too high.", "search": "Paths were searched with the potential PET-MAD (PET-MAD-S 1.6, learned from r²SCAN without spin), with D3(BJ) added. It relaxed 48 chains of images to 8 given ends, and found 47 paths, repeats included. 5 of the lowest paths were then tried in DFT. A path, or another reaction altogether, may exist.", "zero_point_terms": "They are harmonic, from the vibrations of 6 atoms at and around the reacting bonds, with all the others held. Each is for r²SCAN+rVV10's own states, and needn't suit a method whose value is between others. ", "warnings": "The optimiser's points go through the program's interface for dynamics, which can warn of a trajectory's energy whenever the search jumps to an unrelated structure. A real change of electronic state at a given structure shows against its single point, and is then listed as a doubt."}, "known_errors": ["This sort of step hasn't been checked against measurements. Where 17 of our saddles' energies from the gas were set against experiments, mostly for small molecules on silicon and metals, r²SCAN+rVV10 was off by 0.38 eV on average (70% of their mean size), and too low in 16. On the same structures the error was 0.30 eV (55%) in rev-vdW-DF2, 0.28 eV (51%) in RPBE.", "In 94 random steps of this kind, a second search with two to four times the tries found a path more than 0.1 eV lower, or one with no barrier, in 6, where barriers averaged 1.0 eV. Six slower ones hadn't ended, and neither search can find a mechanism that wasn't among its routes.", "On our structures, mostly of non-metals, VASP's single points repeated 133 of r²SCAN+rVV10's barriers to 0.008 eV on average (1% of their mean size), and 159 reaction energies to 0.012 eV (1%). A finer k-mesh moved such values by under 0.01 eV on average (under 1%), and by 0.17 eV at most.", "Energies are electronic ones, extrapolated to no smearing, with no zero-point, thermal or entropy terms and no spin–orbit coupling. They hold for this slab and coverage, and the slab's size wasn't varied for this case."], "doubts": ["Some of these results are doubtful; see the notes after them."], "reacting_bonds": {"where_the_product's_search_began": "the Pb adatom takes a top Si atom's place, and pushes it out onto the surface"}, "outcome": "No path for this step was found, so the barrier is unknown. One search ended thus: “The search hadn't ended after 540 DFT calculations.” The surface after the step is the product that the potential put first, relaxed by DFT. The lowest product found is another.", "values": [{"quantity": "barrier", "definition": "No path was found.", "eV": null}, {"quantity": "reaction energy", "definition": "The energy of the surface after the step less that of the surface before the step. It's negative where the step releases energy.", "eV": {"r²SCAN+rVV10": 0.27, "HSE06-D3(BJ)": 0.32, "rev-vdW-DF2": 0.3, "RPBE": 0.47}, "agreement": "The slab's 3 methods with dispersion agree on the sign, and span 0.05 eV, or 19% of r²SCAN+rVV10's value. RPBE, without dispersion, has the same sign as r²SCAN+rVV10.", "zero_point_term_to_add_eV": {"r²SCAN+rVV10": -0.01}}, {"quantity": "reaction energy to the lowest product found", "definition": "The same equation's energy, to the lowest product found, which DFT relaxed from a like state that this or another case had reached on the same face. This case's series take this value. In it Si15 is bonded to Si7, Si11 and Si23; Pb145 is bonded to Si16, Si31 and Si27. It's the lower of the two in r²SCAN+rVV10, but in rev-vdW-DF2 the product of the plain reaction energy lies lower.", "eV": {"r²SCAN+rVV10": 0.2, "HSE06-D3(BJ)": 0.19, "rev-vdW-DF2": 0.35, "RPBE": 0.41}, "agreement": "The slab's 3 methods with dispersion agree on the sign, and span 0.16 eV, or 80% of r²SCAN+rVV10's value. RPBE, without dispersion, has the same sign as r²SCAN+rVV10."}], "notes": ["HSE06-D3(BJ)'s values are less sure, since the program warned of the surface before the step and the surface after the step (dispersion reference change)."], "states": {"about": "All of these are r²SCAN+rVV10's, unless a key names another method. An atom's number is its place in the cell, and a bonded neighbour is any atom within about 1.3 times the sum of the covalent radii, which at a saddle can be a mere contact. Energies count from the surface before the step, with any arriving gas far away. Bader's charges are left out where their basins were doubtful, and on a slab with covalent bonds between like atoms, where their signs can mislead. Löwdin's are on another scale, and are too positive by the electrons that their orbitals miss, as their mean shows. Atoms' moments are Hirshfeld's. A slab's gap and edges are those of the whole thin slab at its k-points, surface states and underside included, so they aren't the material's own. Those points omit Γ, so they can overstate even the slab's gap, and serve only to compare states. The dipole is the whole cell's, and is positive where its positive end is on top.", "in_order": [{"state": "the surface before the step", "is": "a minimum", "energy_eV": 0.0, "bonded_neighbours_Å": {"Si12": "Si24 2.37, Si11 2.40, Si28 2.42, Pb145 2.87", "Pb145": "Si11 2.74, Si12 2.87, Si7 3.18"}, "loewdin_charges_e": {"Si12": -0.1, "Pb145": 0.28, "mean of all atoms": 0.04}, "gap_eV": {"r²SCAN+rVV10": 0.21, "HSE06-D3(BJ)": 0.5}, "band_edges_from_the_vacuum_eV": {"r²SCAN+rVV10": {"highest_filled": -4.81, "lowest_empty": -4.6}, "HSE06-D3(BJ)": {"highest_filled": -4.92, "lowest_empty": -4.42}}, "dipole_e_Å": 0.06}, {"state": "the surface after the step", "is": "a minimum", "energy_eV": 0.27, "bonded_neighbours_Å": {"Si12": "Si15 2.38, Si11 2.39, Si27 2.42", "Pb145": "Si28 2.77, Si24 2.77, Si11 2.79"}, "loewdin_charges_e": {"Si12": -0.01, "Pb145": 0.08, "mean of all atoms": 0.04}, "moments_muB": {"cell": 0.0, "Si7": -0.33, "Si8": 0.14}, "gap_eV": {"r²SCAN+rVV10": 0.38, "HSE06-D3(BJ)": 0.57}, "band_edges_from_the_vacuum_eV": {"r²SCAN+rVV10": {"highest_filled": -4.91, "lowest_empty": -4.52}, "HSE06-D3(BJ)": {"highest_filled": -4.96, "lowest_empty": -4.39}}, "dipole_e_Å": -0.08, "other_bonds_since_the_reactants": "Si12–Si15, Si12–Si27, Si24–Pb145 and Si28–Pb145 formed, and Si7–Pb145, Si12–Si24, Si12–Si28 and Si12–Pb145 parted"}]}, "structures": {"about": "Positions in Å of the reacting groups and the atoms that hold them, with the vacuum along +z. The slab is periodic in its plane, so two bonded atoms may be printed a cell apart. The minima and saddles are r²SCAN+rVV10's.", "the surface before the step": "Si7 8.76 4.10 14.81; Si11 8.63 7.90 14.55; Si12 11.02 7.77 14.84; Si15 8.65 11.88 14.88; Si24 11.77 6.01 13.46; Si27 8.01 9.96 13.62; Si28 11.74 9.78 13.70; Pb145 9.34 6.51 16.81", "the surface after the step": "Si7 8.75 4.02 14.62; Si11 8.68 8.14 14.84; Si12 7.36 9.95 15.69; Si15 8.69 11.71 14.79; Si24 11.83 6.03 13.65; Si27 7.96 9.90 13.34; Si28 11.86 9.87 13.57; Pb145 11.37 8.00 15.55"}, "notes_on_the_results": {"doubts": ["The program warned of the lowest product in HSE06-D3(BJ) (dispersion reference change)."]}, "run_times": ["relaxations with the learned potential PET-MAD and D3(BJ), 5 runs (145 atoms): 72 to 386 s each on 8 vCPUs (AMD EPYC, Intel Xeon).", "r²SCAN+rVV10 relaxation in our DFT code, with the learned potential PET-MAD choosing the steps, 9 runs (145 atoms): 88 to 336 s each on 16 vCPUs (AMD EPYC, AMD EPYC 9755, Intel Xeon).", "r²SCAN+rVV10 single point in our DFT code, with a search for lower electronic states, 9 runs (145 atoms): 171 to 555 s each on 16 vCPUs (AMD EPYC, AMD EPYC 9755, Intel Xeon).", "search for the step's paths with the learned potential PET-MAD and D3(BJ), 2 runs (145 atoms): 6,112 to 9,002 s each on 16 vCPUs (AMD EPYC).", "r²SCAN+rVV10 search for saddles and their ends in our DFT code, with the learned potential PET-MAD choosing the steps, 2 runs (145 atoms): 10,397 to 11,606 s each on 16 vCPUs (AMD EPYC).", "search for the lowest product with the learned potential PET-MAD and D3(BJ) (145 atoms): 103 s on 16 vCPUs (AMD EPYC).", "rev-vdW-DF2 single point in our DFT code, with a search for lower electronic states, 3 runs (145 atoms): 198 to 495 s each on 16 vCPUs (AMD EPYC 9755, Intel Xeon).", "RPBE single point in our DFT code, with a search for lower electronic states, 3 runs (145 atoms): 173 to 280 s each on 16 vCPUs (AMD EPYC, AMD EPYC 9755, Intel Xeon).", "HSE06-D3(BJ) single point in our DFT code, with a search for lower electronic states (145 atoms): 27 s on one H100.", "HSE06-D3(BJ) single point in our DFT code, with a search for lower electronic states, 2 runs (145 atoms): 1,703 to 3,268 s each on 16 vCPUs (Intel Xeon).", "r²SCAN+rVV10 force constants by finite differences in our DFT code, 2 runs (145 atoms): 419 to 3,070 s each on 16 vCPUs (AMD EPYC, Intel Xeon)."]}